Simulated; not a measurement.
{"series": "A free film of HfO2, 6 layers of cations thick, with 4 in each, at its crystal's own lattice, doped with 1 × (2 Nd for Hf and 1 O vacancy) in the cell", "what_changes": "the phase and its face", "about": "These values are gathered from the members' own records, and the series may have further members that aren't given here. A pair of members is compared in the methods that have both. The methods disagree on it if two put it in opposite orders, each by more than any stated margin, and it's otherwise too close to tell if one is within that margin. Signs are counted likewise. A percentage is null where the mean size is within the margin. Agreement between methods doesn't show that they're right.", "quantities": [{"quantity": "the segregation energy from the middle to the top layer, in eV for each atom of the first-named dopant", "methods_and_checks": ["Single points, in VASP unless another code is named, on r²SCAN+rVV10 structures that the learned potential PET-MAD searched, at 0 K with static nuclei. One-shot HSE06 is HSE06's energy and levels on r²SCAN+rVV10's orbitals, without self-consistency. Each member is in the lowest form that was found to keep its phase and its dopants' depth, and their sites in those needn't be alike. r²SCAN+rVV10's segregation energies, against 4 estimated from annealed surfaces (Y in ZrO2 and Al2O3, Ca in MgO and Mg in Al2O3): 143% off on average (our mark is 50%), and 3 are too large in size; 4 of 4 have the right sign. This missed our marks. Their trends across dopants, and the solution energies, are unchecked. A search with twice the effort, from another seed, found a lower form, by over 0.05 eV a cell, in 3 of 35 of the dopants' depths that keep their phase. The largest gain was 1.05 eV a cell, or 70% of their mean solution energy."], "members": [{"member": "monoclinic (P2₁/c), (-111)", "note": "Its record lists doubts. With the dopants in the second layer, the O vacancy has ended at or partly at the top face, so the values there include its own segregation.", "r²SCAN+rVV10": -1.491, "r²SCAN": -1.468, "PBEsol": -1.381, "LDA": -1.407, "one-shot HSE06": -1.425}, {"member": "monoclinic (P2₁/c), (001)", "note": "Its record lists doubts. With the dopants in the middle, a lower form only narrowly fails our mark for keeping the phase, so no value here counts from there. "}, {"member": "polar orthorhombic (Pca2₁), (001), with 2 × (OH⁻ added on the polarisation's positive face and H⁺ added on its negative one)", "note": "Its record lists doubts. With the dopants in the middle, the bonds of a face's layer change by 0.49 Å, though the film passes our mark, so the values that count from it include that rearrangement. Its top is the polarisation's negative face.", "r²SCAN+rVV10": -0.713, "r²SCAN": -0.668, "PBEsol": -0.532, "LDA": -0.559, "one-shot HSE06": -0.561}, {"member": "polar orthorhombic (Pca2₁), (100)", "note": "Its record lists doubts. With the dopants in the middle, the bonds of a face's layer change by 0.38 Å, though the film passes our mark, so the values that count from it include that rearrangement.", "r²SCAN+rVV10": -1.149, "r²SCAN": -1.03, "PBEsol": -1.02, "LDA": -1.209, "one-shot HSE06": -0.884}, {"member": "tetragonal (P4₂/nmc), (101)", "note": "The film leaves its phase with the dopants in the middle, so no value here counts from that. The undoped film may have such a lower form too, whether or not its own record has found one, so this doesn't show that the dopants cause it."}], "agreement": {"margin": 0.03, "all methods": {"on_each_member's_sign": {"agree": 3, "disagree": 0}, "on_each_pair's_order": {"agree": 3, "disagree": 0}}, "r²SCAN against r²SCAN+rVV10": {"on_each_member's_sign": {"agree": 3, "disagree": 0}, "on_each_pair's_order": {"agree": 3, "disagree": 0}, "mean_difference": 0.0623, "mean_absolute_difference_as_percent_of_the_mean_size": 5.6, "mean_absolute_difference_in_changes_between_members_as_percent_of_their_mean_size": 12.3}, "PBEsol against r²SCAN+rVV10": {"on_each_member's_sign": {"agree": 3, "disagree": 0}, "on_each_pair's_order": {"agree": 3, "disagree": 0}, "mean_difference": 0.14, "mean_absolute_difference_as_percent_of_the_mean_size": 12.5, "mean_absolute_difference_in_changes_between_members_as_percent_of_their_mean_size": 9.1}, "LDA against r²SCAN+rVV10": {"on_each_member's_sign": {"agree": 3, "disagree": 0}, "on_each_pair's_order": {"agree": 3, "disagree": 0}, "mean_difference": 0.0593, "mean_absolute_difference_as_percent_of_the_mean_size": 8.9, "mean_absolute_difference_in_changes_between_members_as_percent_of_their_mean_size": 27.5}, "one-shot HSE06 against r²SCAN+rVV10": {"on_each_member's_sign": {"agree": 3, "disagree": 0}, "on_each_pair's_order": {"agree": 3, "disagree": 0}, "mean_difference": 0.161, "mean_absolute_difference_as_percent_of_the_mean_size": 14.4, "mean_absolute_difference_in_changes_between_members_as_percent_of_their_mean_size": 25.6}}}, {"quantity": "the segregation energy from the middle to the second layer, in eV for each atom of the first-named dopant", "methods_and_checks": ["Single points, in VASP unless another code is named, on r²SCAN+rVV10 structures that the learned potential PET-MAD searched, at 0 K with static nuclei. One-shot HSE06 is HSE06's energy and levels on r²SCAN+rVV10's orbitals, without self-consistency. Each member is in the lowest form that was found to keep its phase and its dopants' depth, and their sites in those needn't be alike. r²SCAN+rVV10's segregation energies, against 4 estimated from annealed surfaces (Y in ZrO2 and Al2O3, Ca in MgO and Mg in Al2O3): 143% off on average (our mark is 50%), and 3 are too large in size; 4 of 4 have the right sign. This missed our marks. Their trends across dopants, and the solution energies, are unchecked. A search with twice the effort, from another seed, found a lower form, by over 0.05 eV a cell, in 3 of 35 of the dopants' depths that keep their phase. The largest gain was 1.05 eV a cell, or 70% of their mean solution energy."], "members": [{"member": "monoclinic (P2₁/c), (-111)", "note": "Its record lists doubts. With the dopants in the second layer, the O vacancy has ended at or partly at the top face, so the values there include its own segregation.", "r²SCAN+rVV10": -0.47, "r²SCAN": -0.419, "PBEsol": -0.439, "LDA": -0.536, "one-shot HSE06": -0.426}, {"member": "monoclinic (P2₁/c), (001)", "note": "Its record lists doubts. With the dopants in the middle, a lower form only narrowly fails our mark for keeping the phase, so no value here counts from there. "}, {"member": "polar orthorhombic (Pca2₁), (100)", "note": "Its record lists doubts. With the dopants in the middle, the bonds of a face's layer change by 0.38 Å, though the film passes our mark, so the values that count from it include that rearrangement.", "r²SCAN+rVV10": -0.833, "r²SCAN": -0.8, "PBEsol": -0.868, "LDA": -0.978, "one-shot HSE06": -0.814}, {"member": "tetragonal (P4₂/nmc), (101)", "note": "The film leaves its phase with the dopants in the middle, so no value here counts from that. The undoped film may have such a lower form too, whether or not its own record has found one, so this doesn't show that the dopants cause it."}], "agreement": {"margin": 0.03, "all methods": {"on_each_member's_sign": {"agree": 2, "disagree": 0}, "on_each_pair's_order": {"agree": 1, "disagree": 0}}, "r²SCAN against r²SCAN+rVV10": {"on_each_member's_sign": {"agree": 2, "disagree": 0}, "on_each_pair's_order": {"agree": 1, "disagree": 0}, "mean_difference": 0.042, "mean_absolute_difference_as_percent_of_the_mean_size": 6.4, "mean_absolute_difference_in_changes_between_members_as_percent_of_their_mean_size": 5.0}, "PBEsol against r²SCAN+rVV10": {"on_each_member's_sign": {"agree": 2, "disagree": 0}, "on_each_pair's_order": {"agree": 1, "disagree": 0}, "mean_difference": -0.002, "mean_absolute_difference_as_percent_of_the_mean_size": 5.1, "mean_absolute_difference_in_changes_between_members_as_percent_of_their_mean_size": 18.2}, "LDA against r²SCAN+rVV10": {"on_each_member's_sign": {"agree": 2, "disagree": 0}, "on_each_pair's_order": {"agree": 1, "disagree": 0}, "mean_difference": -0.106, "mean_absolute_difference_as_percent_of_the_mean_size": 16.2, "mean_absolute_difference_in_changes_between_members_as_percent_of_their_mean_size": 21.8}, "one-shot HSE06 against r²SCAN+rVV10": {"on_each_member's_sign": {"agree": 2, "disagree": 0}, "on_each_pair's_order": {"agree": 1, "disagree": 0}, "mean_difference": 0.0315, "mean_absolute_difference_as_percent_of_the_mean_size": 4.8, "mean_absolute_difference_in_changes_between_members_as_percent_of_their_mean_size": 6.9}}}, {"quantity": "the segregation energy from the second to the top layer, in eV for each atom of the first-named dopant", "methods_and_checks": ["Single points, in VASP unless another code is named, on r²SCAN+rVV10 structures that the learned potential PET-MAD searched, at 0 K with static nuclei. One-shot HSE06 is HSE06's energy and levels on r²SCAN+rVV10's orbitals, without self-consistency. Each member is in the lowest form that was found to keep its phase and its dopants' depth, and their sites in those needn't be alike. r²SCAN+rVV10's segregation energies, against 4 estimated from annealed surfaces (Y in ZrO2 and Al2O3, Ca in MgO and Mg in Al2O3): 143% off on average (our mark is 50%), and 3 are too large in size; 4 of 4 have the right sign. This missed our marks. Their trends across dopants, and the solution energies, are unchecked. A search with twice the effort, from another seed, found a lower form, by over 0.05 eV a cell, in 3 of 35 of the dopants' depths that keep their phase. The largest gain was 1.05 eV a cell, or 70% of their mean solution energy."], "members": [{"member": "monoclinic (P2₁/c), (-111)", "note": "Its record lists doubts. With the dopants in the second layer, the O vacancy has ended at or partly at the top face, so the values there include its own segregation.", "r²SCAN+rVV10": -1.02, "r²SCAN": -1.049, "PBEsol": -0.942, "LDA": -0.871, "one-shot HSE06": -0.998}, {"member": "monoclinic (P2₁/c), (001)", "note": "Its record lists doubts. With the dopants in the middle, a lower form only narrowly fails our mark for keeping the phase, so no value here counts from there. ", "r²SCAN+rVV10": -0.443, "r²SCAN": -0.372, "PBEsol": -0.324, "LDA": -0.447, "one-shot HSE06": -0.269}, {"member": "polar orthorhombic (Pca2₁), (100)", "note": "Its record lists doubts. With the dopants in the middle, the bonds of a face's layer change by 0.38 Å, though the film passes our mark, so the values that count from it include that rearrangement.", "r²SCAN+rVV10": -0.315, "r²SCAN": -0.23, "PBEsol": -0.152, "LDA": -0.231, "one-shot HSE06": -0.069}, {"member": "tetragonal (P4₂/nmc), (101)", "note": "The film leaves its phase with the dopants in the middle, so no value here counts from that. The undoped film may have such a lower form too, whether or not its own record has found one, so this doesn't show that the dopants cause it.", "r²SCAN+rVV10": -0.551, "r²SCAN": -0.51, "PBEsol": -0.432, "LDA": -0.496, "one-shot HSE06": -0.457}], "agreement": {"margin": 0.03, "all methods": {"on_each_member's_sign": {"agree": 4, "disagree": 0}, "on_each_pair's_order": {"agree": 6, "disagree": 0}}, "r²SCAN against r²SCAN+rVV10": {"on_each_member's_sign": {"agree": 4, "disagree": 0}, "on_each_pair's_order": {"agree": 6, "disagree": 0}, "mean_difference": 0.042, "mean_absolute_difference_as_percent_of_the_mean_size": 9.7, "mean_absolute_difference_in_changes_between_members_as_percent_of_their_mean_size": 16.7}, "PBEsol against r²SCAN+rVV10": {"on_each_member's_sign": {"agree": 4, "disagree": 0}, "on_each_pair's_order": {"agree": 6, "disagree": 0}, "mean_difference": 0.12, "mean_absolute_difference_as_percent_of_the_mean_size": 20.6, "mean_absolute_difference_in_changes_between_members_as_percent_of_their_mean_size": 11.5}, "LDA against r²SCAN+rVV10": {"on_each_member's_sign": {"agree": 4, "disagree": 0}, "on_each_pair's_order": {"agree": 6, "disagree": 0}, "mean_difference": 0.071, "mean_absolute_difference_as_percent_of_the_mean_size": 12.5, "mean_absolute_difference_in_changes_between_members_as_percent_of_their_mean_size": 22.0}, "one-shot HSE06 against r²SCAN+rVV10": {"on_each_member's_sign": {"agree": 4, "disagree": 0}, "on_each_pair's_order": {"agree": 6, "disagree": 0}, "mean_difference": 0.134, "mean_absolute_difference_as_percent_of_the_mean_size": 23.0, "mean_absolute_difference_in_changes_between_members_as_percent_of_their_mean_size": 33.8}}}, {"quantity": "the solution energy in the middle, against the dopants' and the host's own compounds, in eV for each atom of the first-named dopant", "methods_and_checks": ["Single points, in VASP unless another code is named, on r²SCAN+rVV10 structures that the learned potential PET-MAD searched, at 0 K with static nuclei. One-shot HSE06 is HSE06's energy and levels on r²SCAN+rVV10's orbitals, without self-consistency. Each member is in the lowest form that was found to keep its phase and its dopants' depth, and their sites in those needn't be alike. r²SCAN+rVV10's segregation energies, against 4 estimated from annealed surfaces (Y in ZrO2 and Al2O3, Ca in MgO and Mg in Al2O3): 143% off on average (our mark is 50%), and 3 are too large in size; 4 of 4 have the right sign. This missed our marks. Their trends across dopants, and the solution energies, are unchecked. A search with twice the effort, from another seed, found a lower form, by over 0.05 eV a cell, in 3 of 35 of the dopants' depths that keep their phase. The largest gain was 1.05 eV a cell, or 70% of their mean solution energy."], "members": [{"member": "monoclinic (P2₁/c), (-111)", "note": "Its record lists doubts. With the dopants in the second layer, the O vacancy has ended at or partly at the top face, so the values there include its own segregation.", "r²SCAN+rVV10": 0.99, "r²SCAN": 0.983, "PBEsol": 0.898, "LDA": 0.841, "one-shot HSE06": 0.871}, {"member": "monoclinic (P2₁/c), (001)", "note": "Its record lists doubts. With the dopants in the middle, a lower form only narrowly fails our mark for keeping the phase, so no value here counts from there. "}, {"member": "polar orthorhombic (Pca2₁), (001), with 2 × (OH⁻ added on the polarisation's positive face and H⁺ added on its negative one)", "note": "Its record lists doubts. With the dopants in the middle, the bonds of a face's layer change by 0.49 Å, though the film passes our mark, so the values that count from it include that rearrangement. Its top is the polarisation's negative face.", "r²SCAN+rVV10": 0.033, "r²SCAN": -0.008, "PBEsol": -0.07, "LDA": -0.096, "one-shot HSE06": -0.12}, {"member": "polar orthorhombic (Pca2₁), (100)", "note": "Its record lists doubts. With the dopants in the middle, the bonds of a face's layer change by 0.38 Å, though the film passes our mark, so the values that count from it include that rearrangement.", "r²SCAN+rVV10": 0.9, "r²SCAN": 0.844, "PBEsol": 0.787, "LDA": 0.822, "one-shot HSE06": 0.73}, {"member": "tetragonal (P4₂/nmc), (101)", "note": "The film leaves its phase with the dopants in the middle, so no value here counts from that. The undoped film may have such a lower form too, whether or not its own record has found one, so this doesn't show that the dopants cause it."}], "agreement": {"margin": 0.03, "all methods": {"on_each_member's_sign": {"agree": 2, "disagree": 1}, "on_each_pair's_order": {"agree": 2, "disagree": 0, "too_close_to_tell": 1}}, "r²SCAN against r²SCAN+rVV10": {"on_each_member's_sign": {"agree": 2, "disagree": 0, "too_close_to_tell": 1}, "on_each_pair's_order": {"agree": 3, "disagree": 0}, "mean_difference": -0.0347, "mean_absolute_difference_as_percent_of_the_mean_size": 5.4, "mean_absolute_difference_in_changes_between_members_as_percent_of_their_mean_size": 5.1}, "PBEsol against r²SCAN+rVV10": {"on_each_member's_sign": {"agree": 2, "disagree": 1}, "on_each_pair's_order": {"agree": 3, "disagree": 0}, "mean_difference": -0.103, "mean_absolute_difference_as_percent_of_the_mean_size": 16.0, "mean_absolute_difference_in_changes_between_members_as_percent_of_their_mean_size": 2.2}, "LDA against r²SCAN+rVV10": {"on_each_member's_sign": {"agree": 2, "disagree": 1}, "on_each_pair's_order": {"agree": 2, "disagree": 0, "too_close_to_tell": 1}, "mean_difference": -0.119, "mean_absolute_difference_as_percent_of_the_mean_size": 18.5, "mean_absolute_difference_in_changes_between_members_as_percent_of_their_mean_size": 7.4}, "one-shot HSE06 against r²SCAN+rVV10": {"on_each_member's_sign": {"agree": 2, "disagree": 1}, "on_each_pair's_order": {"agree": 3, "disagree": 0}, "mean_difference": -0.147, "mean_absolute_difference_as_percent_of_the_mean_size": 23.0, "mean_absolute_difference_in_changes_between_members_as_percent_of_their_mean_size": 5.3}}}, {"quantity": "the solution energy in the top layer, against the dopants' and the host's own compounds, in eV for each atom of the first-named dopant", "methods_and_checks": ["Single points, in VASP unless another code is named, on r²SCAN+rVV10 structures that the learned potential PET-MAD searched, at 0 K with static nuclei. One-shot HSE06 is HSE06's energy and levels on r²SCAN+rVV10's orbitals, without self-consistency. Each member is in the lowest form that was found to keep its phase and its dopants' depth, and their sites in those needn't be alike. r²SCAN+rVV10's segregation energies, against 4 estimated from annealed surfaces (Y in ZrO2 and Al2O3, Ca in MgO and Mg in Al2O3): 143% off on average (our mark is 50%), and 3 are too large in size; 4 of 4 have the right sign. This missed our marks. Their trends across dopants, and the solution energies, are unchecked. A search with twice the effort, from another seed, found a lower form, by over 0.05 eV a cell, in 3 of 35 of the dopants' depths that keep their phase. The largest gain was 1.05 eV a cell, or 70% of their mean solution energy."], "members": [{"member": "monoclinic (P2₁/c), (-111)", "note": "Its record lists doubts. With the dopants in the second layer, the O vacancy has ended at or partly at the top face, so the values there include its own segregation.", "r²SCAN+rVV10": -0.501, "r²SCAN": -0.485, "PBEsol": -0.483, "LDA": -0.565, "one-shot HSE06": -0.554}, {"member": "monoclinic (P2₁/c), (001)", "note": "Its record lists doubts. With the dopants in the middle, a lower form only narrowly fails our mark for keeping the phase, so no value here counts from there. ", "r²SCAN+rVV10": -0.664, "r²SCAN": -0.597, "PBEsol": -0.605, "LDA": -0.772, "one-shot HSE06": -0.577}, {"member": "polar orthorhombic (Pca2₁), (001), with 2 × (OH⁻ added on the polarisation's positive face and H⁺ added on its negative one)", "note": "Its record lists doubts. With the dopants in the middle, the bonds of a face's layer change by 0.49 Å, though the film passes our mark, so the values that count from it include that rearrangement. Its top is the polarisation's negative face.", "r²SCAN+rVV10": -0.679, "r²SCAN": -0.676, "PBEsol": -0.602, "LDA": -0.655, "one-shot HSE06": -0.681}, {"member": "polar orthorhombic (Pca2₁), (100)", "note": "Its record lists doubts. With the dopants in the middle, the bonds of a face's layer change by 0.38 Å, though the film passes our mark, so the values that count from it include that rearrangement.", "r²SCAN+rVV10": -0.248, "r²SCAN": -0.186, "PBEsol": -0.234, "LDA": -0.387, "one-shot HSE06": -0.154}, {"member": "tetragonal (P4₂/nmc), (101)", "note": "The film leaves its phase with the dopants in the middle, so no value here counts from that. The undoped film may have such a lower form too, whether or not its own record has found one, so this doesn't show that the dopants cause it.", "r²SCAN+rVV10": -1.079, "r²SCAN": -1.092, "PBEsol": -1.036, "LDA": -1.112, "one-shot HSE06": -1.164}], "agreement": {"margin": 0.03, "all methods": {"on_each_member's_sign": {"agree": 5, "disagree": 0}, "on_each_pair's_order": {"agree": 8, "disagree": 1, "too_close_to_tell": 1}}, "r²SCAN against r²SCAN+rVV10": {"on_each_member's_sign": {"agree": 5, "disagree": 0}, "on_each_pair's_order": {"agree": 9, "disagree": 0, "too_close_to_tell": 1}, "mean_difference": 0.027, "mean_absolute_difference_as_percent_of_the_mean_size": 5.1, "mean_absolute_difference_in_changes_between_members_as_percent_of_their_mean_size": 11.9}, "PBEsol against r²SCAN+rVV10": {"on_each_member's_sign": {"agree": 5, "disagree": 0}, "on_each_pair's_order": {"agree": 9, "disagree": 0, "too_close_to_tell": 1}, "mean_difference": 0.0422, "mean_absolute_difference_as_percent_of_the_mean_size": 6.7, "mean_absolute_difference_in_changes_between_members_as_percent_of_their_mean_size": 9.1}, "LDA against r²SCAN+rVV10": {"on_each_member's_sign": {"agree": 5, "disagree": 0}, "on_each_pair's_order": {"agree": 9, "disagree": 0, "too_close_to_tell": 1}, "mean_difference": -0.064, "mean_absolute_difference_as_percent_of_the_mean_size": 11.6, "mean_absolute_difference_in_changes_between_members_as_percent_of_their_mean_size": 21.8}, "one-shot HSE06 against r²SCAN+rVV10": {"on_each_member's_sign": {"agree": 5, "disagree": 0}, "on_each_pair's_order": {"agree": 8, "disagree": 0, "too_close_to_tell": 2}, "mean_difference": 0.0082, "mean_absolute_difference_as_percent_of_the_mean_size": 10.1, "mean_absolute_difference_in_changes_between_members_as_percent_of_their_mean_size": 27.1}}}, {"quantity": "the change in the top's vacuum level over the bottom's, with the dopants in the top layer, in eV", "methods_and_checks": [{"for": ["monoclinic (P2₁/c), (-111)", "monoclinic (P2₁/c), (001)", "polar orthorhombic (Pca2₁), (100)", "tetragonal (P4₂/nmc), (101)"], "about": "Single points, in VASP unless another code is named, on r²SCAN+rVV10 structures that the learned potential PET-MAD searched, at 0 K with static nuclei. One-shot HSE06 is HSE06's energy and levels on r²SCAN+rVV10's orbitals, without self-consistency. Each member is in the lowest form that was found to keep its phase and its dopants' depth, and their sites in those needn't be alike. It hasn't been checked against measurements. A search with twice the effort, from another seed, found a lower form, by over 0.05 eV a cell, in 3 of 35 of the dopants' depths that keep their phase. The largest gain was 1.05 eV a cell, or 70% of their mean solution energy. A doped film often has several nearly tied forms, and which is lowest can change the vacuum's step by 1 eV, or as much as its whole size."}, {"for": ["polar orthorhombic (Pca2₁), (001), with 2 × (OH⁻ added on the polarisation's positive face and H⁺ added on its negative one)"], "about": "Single points, in VASP unless another code is named, on r²SCAN+rVV10 structures that the learned potential PET-MAD searched, at 0 K with static nuclei. One-shot HSE06 is HSE06's energy and levels on r²SCAN+rVV10's orbitals, without self-consistency. Each member is in the lowest form that was found to keep its phase and its dopants' depth, and their sites in those needn't be alike. It hasn't been checked against measurements. A search with twice the effort, from another seed, found a lower form, by over 0.05 eV a cell, in 3 of 35 of the dopants' depths that keep their phase. The largest gain was 1.05 eV a cell, or 70% of their mean solution energy. With hydrogen on the faces, the levels depend on which of several nearly tied arrangements is lowest. In 33 of our first 94 watered films with several forms, those within 0.1 eV of each other differed by over 0.5 eV in the vacuum's step, and by up to 1.9 eV, or 30% of an ionisation energy. A doped film often has several nearly tied forms, and which is lowest can change the vacuum's step by 1 eV, or as much as its whole size."}], "members": [{"member": "monoclinic (P2₁/c), (-111)", "note": "Its record lists doubts. With the dopants in the second layer, the O vacancy has ended at or partly at the top face, so the values there include its own segregation.", "r²SCAN+rVV10": -1.41, "r²SCAN": -1.42, "PBEsol": -1.37, "LDA": -1.38}, {"member": "monoclinic (P2₁/c), (001)", "note": "Its record lists doubts. With the dopants in the middle, a lower form only narrowly fails our mark for keeping the phase, so no value here counts from there. "}, {"member": "polar orthorhombic (Pca2₁), (001), with 2 × (OH⁻ added on the polarisation's positive face and H⁺ added on its negative one)", "note": "Its record lists doubts. With the dopants in the middle, the bonds of a face's layer change by 0.49 Å, though the film passes our mark, so the values that count from it include that rearrangement. Its top is the polarisation's negative face.", "r²SCAN+rVV10": -0.29, "r²SCAN": -0.29, "PBEsol": -0.29, "LDA": -0.3}, {"member": "polar orthorhombic (Pca2₁), (100)", "note": "Its record lists doubts. With the dopants in the middle, the bonds of a face's layer change by 0.38 Å, though the film passes our mark, so the values that count from it include that rearrangement.", "r²SCAN+rVV10": -1.0, "r²SCAN": -1.01, "PBEsol": -0.97, "LDA": -0.98}, {"member": "tetragonal (P4₂/nmc), (101)", "note": "The film leaves its phase with the dopants in the middle, so no value here counts from that. The undoped film may have such a lower form too, whether or not its own record has found one, so this doesn't show that the dopants cause it.", "r²SCAN+rVV10": -0.31, "r²SCAN": -0.31, "PBEsol": -0.33, "LDA": -0.35}]}]}